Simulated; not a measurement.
{"formula": "La2RhAuZn", "space_group": "P2_1/m", "property": "Bader charges", "method": {"name": "r²SCAN, with Bader's analysis of the density", "program": "our DFT code", "known_error": "In our tests on over 100 crystals, our DFT code's and VASP's mean charges of an element differed by 0.01 e in the median, and by about 0.3 e at most, in perchlorates, where our DFT code's match a calculation with all the electrons."}, "notes": ["A Bader charge is not an oxidation state: in a salt it's usually smaller, and in an alloy it also counts how the atoms share the space.", "Our own script averages the atoms' charges, and gives any maximum of the density on a bond between two like atoms of a non-metal or metalloid to those atoms.", "Electrons between the atoms, as in an electride, count as an atom's unless the density has a maximum there.", "The values leave out spin–orbit coupling."], "values": {"mean_charges_e": {"La": 1.38, "Rh": -1.31, "Au": -1.42, "Zn": -0.03}, "mean_basin_volumes_Å3": {"La": 23.4, "Rh": 24.0, "Au": 31.6, "Zn": 17.7}}, "structure": {"cell": {"a": 7.785, "b": 4.226, "c": 7.738, "beta": 109.22}, "sites": [["La", "2e", 0.0412, 0.25, 0.2203], ["La", "2e", 0.6397, 0.25, 0.3652], ["Rh", "2e", 0.1081, 0.25, 0.6267], ["Au", "2e", 0.6672, 0.25, 0.8271], ["Zn", "2e", 0.3368, 0.25, 0.9509]], "relaxed_in": "r²SCAN", "starting_structure": "a calculated one from the Alexandria database"}, "ground_state": {"method": "r²SCAN", "program": "our DFT code", "energy_above_hull_meV_per_atom": 46, "magnetic_order": "none"}, "run_times": {"this_property": ["Our DFT code, r²SCAN single point with Bader charges (10 atoms, 384 k-points): 20 s on 16 vCPUs (AMD EPYC)."]}}